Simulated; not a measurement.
{"formula": "SrV3O9", "space_group": "C222_1", "property": "relaxed structure and formation energy", "method": {"name": "r²SCAN", "program": "dft", "known_error": "On oxides and halides in our tests, it missed measured formation enthalpies by 0.07 eV per atom and volumes by 1% on average. Its competing phases and elements may have used any of our builds. Put on one zero, their energies agreed within 0.13 meV per atom in nine of ten, but about one magnetic run in fifty ended in another state."}, "notes": ["The hull is built from a list of measured and predicted phases of these elements, in the same method. Most of those were relaxed by a learned potential and then loosely by DFT, which in a few left the potential's cell as it was.", "In our tests the cohesive energies of 22 transition metals missed by 0.4 eV per atom on average, and a compound carries its elements' errors in proportion.", "A label such as V1 counts that element's sites, in the structure's order.", "The formation energy is relative to fcc Sr (ferromagnetic in r²SCAN, unlike the real metal; the moments lower that metal by about 8 meV per Sr atom), bcc V and O₂ molecules.", "Our list of phases has no other structure of this formula, so none was compared.", "Where the moments lie on non-metals, the gap in r²SCAN can be far narrower than a hybrid functional's.", "r²SCAN can choose the wrong magnetic order, or give one to a crystal that really has none."], "caution": "Some of these results are doubtful; see the notes after them.", "values": {"formation_energy_eV_per_atom": -2.494, "energy_above_hull_meV_per_atom": 127, "cohesive_energy_eV_per_atom": 5.68, "band_gap_eV": 0.78, "gap_is_direct": false, "least_direct_gap_eV": 0.81, "density_g_per_cm3": 2.89, "volume_Å3_per_atom": 16.97, "magnetic_order": "ferromagnetic", "kind_of_order_is_decided_in_this_method": false, "net_moment_μB_per_formula_unit": 1.0, "dimensions_of_bonding": 3, "is_polar": false, "nearest_neighbours_Å": {"V–O": 1.62, "Sr–O": 2.57}, "neighbours": {"Sr": "8 O (2 at 2.57, 2 at 2.62 and 4 at 2.67 Å)", "V1 and V2": "4 O at 1.62 to 1.79 Å [VO₄ tetrahedron, angles 105 to 115°]", "O1 and O3": "2 V at 1.75 to 1.79 Å (132 to 148° apart)", "O2 and O5": "1 V at 1.62 to 1.71 Å and 1 Sr at 2.57 to 2.62 Å", "O4": "1 V at 1.65 Å and 2 Sr at 2.67 Å"}, "shortest_distances_of_other_pairs_Å": {"V–V": 3.23, "Sr–V": 3.27}, "lowest_mixture_of_other_formulas": [{"formula": "SrV2O6", "space_group": "Pnma", "share_of_atoms": 0.692, "formation_energy_eV_per_atom": -2.821, "structure_is_from": "the Materials Project"}, {"formula": "V2O5", "space_group": "P4/n", "share_of_atoms": 0.269, "formation_energy_eV_per_atom": -2.478, "structure_is_from": "our own calculations"}, {"formula": "O2", "space_group": "C2/m", "share_of_atoms": 0.038, "formation_energy_eV_per_atom": -0.028, "structure_is_from": "the Materials Project"}], "energy_above_that_mixture_meV_per_atom": 127}, "structure": {"cell": {"a": 9.508, "b": 11.729, "c": 7.911}, "sites": [["Sr", "4a", 0.1048, 0, 0], ["V", "4a", 0.7609, 0, 0], ["V", "8c", 0.0112, 0.3369, 0.4631], ["O", "4b", 0, 0.3779, 0.25], ["O", "8c", 0.0183, 0.1993, 0.4808], ["O", "8c", 0.1467, 0.384, 0.9466], ["O", "8c", 0.138, 0.0216, 0.6659], ["O", "8c", 0.158, 0.3995, 0.5458]], "relaxed_in": "r²SCAN", "before_relaxation": {"source": "a calculated one from the Alexandria database", "space_group": "C222_1", "cell": {"a": 9.273, "b": 12.639, "c": 8.074}, "sites": [["Sr", "4a", 0.1129, 0, 0], ["V", "4a", 0.7496, 0, 0], ["V", "8c", 0.0157, 0.3158, 0.469], ["O", "4b", 0, 0.3311, 0.25], ["O", "8c", 0.001, 0.1866, 0.5183], ["O", "8c", 0.1341, 0.3894, 0.9494], ["O", "8c", 0.1436, 0.017, 0.6672], ["O", "8c", 0.1744, 0.3677, 0.5317]]}}, "notes_on_the_results": {"notes": ["DFT reaches this structure both by itself and after a learned potential has taken the relaxation's first steps. No distortion of lower symmetry was looked for, except any that an order of spins or orbitals brings, so the crystal may be unstable against one.", "The crystal's relaxation moved far from the starting structure.", "Through its 8 O, Sr shares edges with 2 Sr and 1 V, and corners with 6 V. Through its 4 O, V1 shares an edge with 1 Sr, and corners with 2 Sr and 2 V (V–O–V 132°). Through its 4 O, V2 shares corners with 2 Sr and 2 V (V–O–V 132 to 148°).", "The V₂O₅ in the mixture lies 12 meV per atom below a measured form, which is in space group Pmmn (COD 2020756).", "The magnetic order is undecided, since the lowest states are too close to rank with confidence.", "The gap depends on the order: in r²SCAN and on the same k-points, another state, with opposed spins and no net moment, has a gap that is 0.11 eV wider.", "The band gap is indirect, from a point near k = (0, 0.62, 0) to the zone-boundary point k = (0, 1, 0). At their nearest, the two edges' k-points lie 0.21 Å⁻¹ apart. Both edges of the gap belong to the minority spin. The least direct gap within one spin lies at a point near k = (0, 0.7, 0). Here k is in the reciprocal axes of the conventional cell."]}, "run_times": {"relaxation_and_ground_state": ["The learned potential PET-OMat, first guess at the structure, which DFT may not use (26 atoms): 12 s on 4 vCPUs (Intel Xeon).", "r²SCAN single point, 17 runs: from 19 s (26 atoms, 32 k-points, light settings) to 2.1 min (26 atoms, 128 k-points, spin-polarised) on 4 vCPUs, summing to 20 min.", "r²SCAN single point, 4 runs (spin-polarised): from 18 s (26 atoms, 32 k-points, light settings) to 2.5 min (52 atoms, 96 k-points) on 16 vCPUs (AMD EPYC), summing to 5.3 min.", "r²SCAN relaxation, 2 runs (26 atoms, spin-polarised): 4 s (48 k-points, 2 steps) and 8 s (105 k-points, 14 steps) on one H100 GPU.", "r²SCAN relaxation (26 atoms, 36 k-points, spin-polarised, 7 steps): 62 s on 4 vCPUs (AMD EPYC 9R45).", "r²SCAN relaxation, 3 runs (spin-polarised): from 1.7 min (52 atoms, 48 k-points, 3 steps) to 3.7 min (26 atoms, 105 k-points, 19 steps) on 16 vCPUs, summing to 7.8 min.", "r²SCAN single point, 5 runs (spin-polarised, light settings): from 76 s to 6.2 min (both of those: 26 atoms, 32 k-points) on 4 vCPUs (AMD EPYC), summing to 12 min.", "r²SCAN relaxation (52 atoms, 54 k-points, spin-polarised, 14 steps): 18 min on 16 vCPUs (AMD EPYC).", "r²SCAN single point with band energies (26 atoms, 96 k-points, bands at 70 k-points, spin-polarised): 2.3 min on 4 vCPUs (Intel Xeon 6975P-C).", "r²SCAN single point with band energies (26 atoms, 96 k-points, bands at 26 k-points, spin-polarised): 4 s on one H100 GPU.", "r²SCAN single point with band energies (26 atoms, 96 k-points, bands at 10 k-points, spin-polarised): 34 s on 16 vCPUs (AMD EPYC).", "Together these used 11 vCPU-hours and 16 s of an H100."]}}